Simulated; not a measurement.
{"formula": "K2ZnSbH", "space_group": "P2_1/m", "property": "band gap", "method": {"name": "HSE06, without phonons or spin–orbit coupling, but for the values that name the coupling", "program": "dft", "known_error": "In our tests on 150 semiconductors to which it gave 1 to 4 eV, HSE06 missed the measured gap by 0.3 eV on average, and was up to about 1 eV too narrow in ionic ones."}, "notes": ["HSE06's band edges were sought on its k-mesh, at points where the ground state's bands lie at or near their edges, and where its own levels pointed to a narrower gap. So a place that symmetry doesn't fix is usually taken from those bands, and is only rough.", "The change that spin–orbit coupling makes to the gap is from HSE06 made self-consistent with it.", "In our tests on 16 gaps under 4 eV, HSE06 with the coupling was 0.2 eV narrower than measured on average, and it can be 1 eV narrower in an ionic crystal.", "Coordinates of k are in the reciprocal axes of the conventional cell."], "structure": {"cell": {"a": 7.016, "b": 4.444, "c": 9.573, "beta": 108.65}, "sites": [["K", "2e", 0.1956, 0.25, 0.4032], ["K", "2e", 0.2169, 0.25, 0.959], ["Zn", "2e", 0.5533, 0.25, 0.7632], ["Sb", "2e", 0.6498, 0.25, 0.2867], ["H", "2e", 0.8043, 0.25, 0.8323]], "relaxed_in": "r²SCAN+rVV10", "starting_structure": "a calculated one from the Alexandria database"}, "values": {"band_gap_eV": 2.37, "gap_type": "indirect", "valence_top_at": "near k = (0.5, 0.38, 0)", "conduction_bottom_at": "near k = (0.1, 0.48, −0.46)", "least_direct_gap_eV": 2.41, "least_direct_gap_at": "near k = (0.2, 0, 0.26)", "band_gap_with_spin_orbit_eV": 2.31, "least_direct_gap_with_spin_orbit_eV": 2.36}, "ground_state": {"method": "r²SCAN+rVV10", "program": "dft", "energy_above_hull_meV_per_atom": 21, "band_gap_eV": 2.01, "band_gap_with_spin_orbit_eV": 1.96, "magnetic_order": "none"}, "run_times": {"this_property": ["HSE06 single point with band energies, 2 runs (10 atoms): 5 s (12 k-points, bands at 3 k-points) and 19 s (36 k-points, bands at 12 k-points) on 16 vCPUs (AMD EPYC).", "HSE06+SOC single point with band energies (10 atoms, 12 k-points, bands at 3 k-points): 93 s on 16 vCPUs (Intel Xeon).", "Together these used 31 vCPU-minutes."]}}